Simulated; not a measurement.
{"formula": "Be5Te3Se2", "space_group": "I-4m2", "property": "Seebeck coefficient against doping and temperature", "of": {"carriers": "holes"}, "method": {"name": "Boltzmann equation at a constant relaxation time, on r²SCAN's bands with spin–orbit coupling", "program": "The DFT code and BoltzTraP2 26.3.1", "known_error": "In our only tests with gaps over 1 eV in r²SCAN, on three oxides and TiCoSb, whose gaps reach 2.2 eV, it fell short of all 14 measured coefficients, typically by a third. Our checks add no k-points between the lines that a note describes, so a value can occasionally be off by several times what they show, above all where many bands cross near an edge, as in a supercell."}, "notes": ["Each mass is that of one parabolic band with as many holes and the same conductivity or Seebeck coefficient.", "The values without an axis are for grains of all orientations side by side.", "While one sign of carrier conducts, the coefficient depends on how the relaxation time changes with energy, and not on its length. The second set of values has scattering in proportion to the density of states, which in doped crystals missed measurements by more, nearly always falling short, and sometimes had the wrong sign.", "Doping only moves the Fermi level in the static crystal's bands, which is crude at 10²¹ per cm³. Phonon drag and polarons are left out, and whether the crystal can be so doped or so heated isn't calculated.", "The remaining notes are on the crystal's structure and ground state.", "The gap in r²SCAN is typically 20 to 30% too narrow, by our tests.", "With spin–orbit coupling a gap in r²SCAN is usually too narrow, so it needn't be nearer the real one than the gap without."], "values": {"net_doping_per_cm3": [1e+18, 1e+19, 1e+20, 1e+21], "seebeck_coefficient_microvolt_per_K": {"300 K": [378, 197, 88, 36], "600 K": [515, 324, 169, 67], "900 K": [603, 408, 230, 94]}, "seebeck_coefficient_with_scattering_by_density_of_states_microvolt_per_K": {"300 K": [305, 123, 16, 24], "600 K": [412, 219, 69, 42], "900 K": [489, 294, 126, 59]}, "seebeck_coefficient_by_axis_microvolt_per_K": {"a": {"300 K": [379, 198, 94, 37], "600 K": [523, 332, 178, 69], "900 K": [613, 417, 240, 96]}, "c": {"300 K": [376, 193, 62, 24], "600 K": [482, 288, 119, 38], "900 K": [547, 350, 169, 58]}}, "conductivity_over_relaxation_time_1e18_per_ohm_m_s": {"300 K": [0.063, 0.59, 4.3, 32], "600 K": [0.047, 0.46, 3.9, 31], "900 K": [0.04, 0.39, 3.6, 31]}, "conductivity_over_relaxation_time_by_axis_1e18_per_ohm_m_s": {"a": {"300 K": [0.075, 0.7, 5.2, 44], "600 K": [0.058, 0.56, 5.0, 44], "900 K": [0.051, 0.5, 4.8, 43]}, "c": {"300 K": [0.039, 0.37, 2.4, 6.5], "600 K": [0.026, 0.25, 1.8, 6.2], "900 K": [0.018, 0.17, 1.4, 6.0]}}, "undoped_seebeck_coefficient_microvolt_per_K": {"900 K": -278}, "undoped_seebeck_coefficient_with_scattering_by_density_of_states_microvolt_per_K": {"900 K": -111}, "undoped_seebeck_coefficient_by_axis_microvolt_per_K": {"a": {"900 K": -277}, "c": {"900 K": -289}}, "undoped_conductivity_over_relaxation_time_1e18_per_ohm_m_s": {"900 K": 1.2e-05}, "undoped_conductivity_over_relaxation_time_by_axis_1e18_per_ohm_m_s": {"a": {"900 K": 1.5e-05}, "c": {"900 K": 5e-06}}, "undoped_carriers_of_each_sign_per_cm3": {"900 K": 120000000000000.0}, "fermi_level_below_the_valence_band_top_eV": {"300 K": [-0.05, 0.02, 0.14, 0.39], "600 K": [-0.17, -0.04, 0.11, 0.39], "900 K": [-0.32, -0.14, 0.06, 0.37]}, "conductivity_mass_in_electron_masses": {"300 K": [0.45, 0.48, 0.66, 0.89], "600 K": [0.6, 0.61, 0.72, 0.9], "900 K": [0.71, 0.72, 0.77, 0.91]}, "seebeck_mass_in_electron_masses": {"300 K": [0.41, 0.43, 0.67, 1.2], "600 K": [0.59, 0.61, 0.79, 1.2], "900 K": [0.78, 0.79, 0.89, 1.1]}, "highest_power_factor_over_relaxation_time_1e10_W_per_m_K2_s": {"300 K": 4.7, "600 K": 16, "900 K": 29}, "doping_at_that_power_factor_per_cm3": {"300 K": 6e+20, "600 K": 6e+20, "900 K": 6e+20}, "seebeck_coefficient_at_that_power_factor_microvolt_per_K": {"300 K": 49, "600 K": 91, "900 K": 120}, "with_a_coefficient_of_at_least_100_microvolt_per_K": {"highest_power_factor_over_relaxation_time_1e10_W_per_m_K2_s": {"300 K": 3.0, "600 K": 16}, "doping_at_that_power_factor_per_cm3": {"300 K": 7e+19, "600 K": 5e+20}, "seebeck_coefficient_at_that_power_factor_microvolt_per_K": {"300 K": 100, "600 K": 101}}, "gap_of_these_bands_eV": 2.06}, "structure": {"cell": {"a": 3.871, "c": 27.197}, "sites": [["Be", "2a", 0, 0, 0], ["Be", "4e", 0, 0, 0.1968], ["Be", "4e", 0, 0, 0.4098], ["Te", "2c", 0, 0.5, 0.25], ["Te", "4f", 0, 0.5, 0.6437], ["Se", "4f", 0, 0.5, 0.0451]], "relaxed_in": "r²SCAN", "starting_structure": "a calculated one, made by putting other elements into a structure from the Materials Project or the Crystallography Open Database and relaxing it with the learned potential PET-OMat"}, "ground_state": {"method": "r²SCAN", "program": "dft", "energy_above_hull_meV_per_atom": 34, "magnetic_order": "none"}, "notes_on_the_results": {"notes": ["The bands have a gap of 2.06 eV, against a gap of 2.33 eV without spin–orbit coupling.", "The sums count the calculated bands' states within 1.2 eV of the band edges, with BoltzTraP2's limit on the Fermi function's argument (fd._FD_XMAX) set to 60. For the second set, our script finds the mean squared velocity at each energy in bins of 0.005 meV, on up to eight randomly shifted k-meshes.", "BoltzTraP2 interpolated the bands from 504 k-points that symmetry leaves distinct, and misses further points near the edges by about 1 meV. The crystal's lattice planes lie up to 13.6 Å apart, so each k-point near a band edge was put on a line of 16 across the zone, at right angles to those planes. As a check, the sums were repeated with lines of half as many, and with a Fourier series that is smoother from one line to the next, each time with other random shifts. That changes the given tables of Seebeck coefficients and conductivities by 5% or less, with a coefficient's size taken as at least 86 μV/K and at most 500.", "The undoped values hang on the gap, and the coefficient above all on the assumption that electrons and holes have the same relaxation time. At 900 K they hold only for a perfect crystal, since a real one's defects can outnumber so few carriers. At 300 and 600 K so few carriers cross the gap that they aren't given.", "The highest power factor is sought among the dopings of 10¹⁷ to 10²¹ per cm³ that give the coefficient the carriers' own sign, and leave the Fermi level within 0.5 eV of the gap. At 300 and 600 K its coefficient is under 100 μV/K in size, so the carriers' own conduction of heat would leave a poor thermoelectric."]}, "run_times": {"this_property": ["r²SCAN+SOC single point with band energies, 3 runs (10 atoms, 49 k-points): from 15 s (bands at 30 k-points) to 23 s (bands at 81 k-points) on 16 vCPUs (AMD EPYC), summing to 61 s.", "r²SCAN+SOC single point with band energies, 2 runs (10 atoms, 49 k-points): 3.4 min (bands at 174 k-points) and 5.3 min (bands at 173 k-points) on 4 vCPUs (Intel Xeon).", "BoltzTraP2, band interpolation and Boltzmann transport, 3 runs (10 atoms, 16 bands): from 25 s (274 irreducible k-points) to 32 s (504 irreducible k-points) on 4 vCPUs (AMD EPYC), summing to 88 s.", "Together these used 57 vCPU-minutes."]}}